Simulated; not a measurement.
{"formula": "C6H5F", "space_group": "P4_32_12", "property": "refractive index and optical absorption", "method": {"name": "r²SCAN+rVV10 by independent particles, moved to HSE06's gap, without excitons, local fields, phonons or spin–orbit coupling", "program": "dft", "known_error": "In our tests on three crystals of molecules or rare-gas atoms the refractive index was 6 to 9% too high, partly because their relaxed cells are denser than the measured ones."}, "notes": ["Local fields, which are strong in a molecule or a molecular ion, would lower the index most along its bonds, and can halve the birefringence.", "The onsets rest on HSE06's gap, which is too narrow in such crystals, and leave out excitons, which lower a real edge and so take back much of that error, or reverse it. In our two tests, that gap lay 0.3 and 0.4 eV above the measured edge of absorption.", "Coordinates of k are in the reciprocal axes of the conventional cell.", "The remaining notes are on the crystal's structure and ground state.", "In a crystal of molecules, the gap in r²SCAN+rVV10 was typically 35 to 45% narrower than by G₀W₀ in our tests."], "values": {"refractive_index_at_long_wavelengths": 1.73, "electronic_permittivity": 2.99, "refractive_index_at_589_nm": 1.77, "refractive_index_at_589_nm_by_polarisation": {"across c": 1.81, "along c": 1.68}, "birefringence_at_long_wavelengths": 0.125, "birefringence_at_589_nm": 0.137, "abbe_number": 26, "onset_of_direct_absorption_at_1_per_μm_eV": 5.39, "onset_above_band_gap_eV": 0.04, "onset_of_direct_absorption_at_10_per_μm_eV": 5.41, "direct_absorption_at_589_nm_per_μm": 0, "efficiency_of_an_ideal_solar_cell_0.5_μm_thick_by_direct_absorption_percent": 0.0}, "structure": {"cell": {"a": 5.622, "c": 14.372}, "sites": [["C", "4a", 0.0125, 0.0125, 0], ["C", "4a", 0.6674, 0.6674, 0], ["C", "8b", 0.0454, 0.8145, 0.9445], ["C", "8b", 0.1311, 0.359, 0.4445], ["H", "4a", 0.531, 0.531, 0], ["H", "8b", -0.0148, 0.6114, 0.1508], ["H", "8b", 0.2037, 0.7984, 0.9021], ["F", "4a", 0.1832, 0.1832, 0]], "relaxed_in": "r²SCAN+rVV10", "starting_structure": "a measured one from the Crystallography Open Database"}, "ground_state": {"method": "r²SCAN+rVV10", "program": "dft", "energy_above_hull_meV_per_atom": 192, "magnetic_order": "none"}, "notes_on_the_results": {"notes": ["Every transition is moved up by 0.82 eV, which makes the least direct gap 5.39 eV, as in HSE06. The band gap in HSE06 is 5.35 eV, and without phonons nothing is absorbed between the two.", "The transition across r²SCAN+rVV10's least direct gap, at a point near k = (0.42, 0.42, 0), is allowed: its Kane energy 2|p|²/m is 1.58 eV, as a mean over polarisations (1.8 across c and 1.2 along c). That is summed over the 4 transitions within about 0.03 eV of the lowest. Another strong transition lies only 0.12 eV higher, and isn't counted.", "Up to 12 eV, the mean ε₂, smoothed by 0.1 eV, has peaks of 8.6 at 6.2 eV, 6.3 at 6.7 eV and 0.64 at 9.3 eV.", "The remaining notes are on the crystal's structure and ground state.", "Its volume ends 7% smaller than in the measured structure from which it began. The calculation leaves out thermal and zero-point expansion."]}, "run_times": {"this_property": ["HSE06 single point with band energies (48 atoms, 16 k-points, bands at 5 k-points): 40 s on 16 vCPUs (AMD EPYC).", "r²SCAN+rVV10 single point with independent-particle optics (48 atoms, 36 k-points, 185 bands, k·p interpolation between the k-points): 21 s on 16 vCPUs (AMD EPYC).", "r²SCAN+rVV10 single point with independent-particle optics (48 atoms, 36 k-points, 1 k-point for the optics, 77 empty bands): 16 s on 16 vCPUs (AMD EPYC).", "Together these used 21 vCPU-minutes."]}}